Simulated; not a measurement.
{"formula": "LaCoRuB2", "space_group": "I-4m2", "property": "electric field gradients and quadrupole couplings", "method": {"name": "r²SCAN", "program": "dft", "known_error": "In our tests on 74 crystals, 83 quadrupole couplings of various elements lay typically 10% from the measured ones, and within 25% four times in five, though small ones can be far off."}, "notes": ["The gradients are for atoms at rest. Vzz is the tensor's principal value of largest size. A coupling is the size of eQVzz/h, for the isotope's tabulated quadrupole moment Q (Stone, IAEA, INDC(NDS)-0833, 2021).", "The remaining notes are on the crystal's structure and ground state.", "r²SCAN puts the magnetic metals Cr, Fe and Co too low in energy beside many of their compounds, so one that has been made can seem unstable, most of all where that element is among its competing phases."], "caution": "Some of these results are doubtful; see the notes after them.", "structure": {"cell": {"a": 3.791, "c": 10.147}, "sites": [["La", "2a", 0, 0, 0], ["Co", "2c", 0, 0.5, 0.25], ["Ru", "2d", 0, 0.5, 0.75], ["B", "4e", 0, 0, 0.3268]], "relaxed_in": "r²SCAN", "starting_structure": "a calculated one from the Alexandria database"}, "values": {"sites": {"La": {"Vzz_1e21_V_per_m2": -23.8, "asymmetry": 0.0, "isotope": "139La", "quadrupole_coupling_size_MHz": 119, "highest_NQR_line_MHz": 25.4}, "Co": {"Vzz_1e21_V_per_m2": 3.96, "asymmetry": 0.0, "isotope": "59Co", "quadrupole_coupling_size_MHz": 40.2, "highest_NQR_line_MHz": 8.62}, "Ru": {"Vzz_1e21_V_per_m2": 14.5, "asymmetry": 0.0, "isotope": "101Ru", "quadrupole_coupling_size_MHz": 161, "highest_NQR_line_MHz": 48.2}, "B": {"Vzz_1e21_V_per_m2": 1.16, "asymmetry": 0.41, "Vzz_axis": "along c", "isotope": "11B", "quadrupole_coupling_size_MHz": 1.14, "highest_NQR_line_MHz": 0.585}}}, "ground_state": {"method": "r²SCAN", "program": "dft", "energy_above_hull_meV_per_atom": 34, "magnetic_order": "none"}, "notes_on_the_results": {"notes": ["By Löwdin's projections, B's p orbital along the axis of Vzz holds 0.78 electrons, and the two across it 0.89 each on average. These counts move charge from anions to cations, so they compare only between sites with like neighbours, and to about 0.03 electron. In our tests an imbalance of under 0.2 electron followed the gradient poorly.", "At La, Co and Ru, a coarser mesh of k-points may change the gradient by up to a quarter, or by 0.04 × 10²¹ V/m² where it is small."]}, "run_times": {"this_property": ["r²SCAN single point with electric field gradients, 2 runs (5 atoms): 24 s (3,087 k-points) and 37 s (5,400 k-points) on 4 vCPUs (AMD EPYC).", "r²SCAN single point (5 atoms, 1,200 k-points): 21 s on 4 vCPUs (AMD EPYC).", "Together these used 5.5 vCPU-minutes."]}}